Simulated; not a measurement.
{"formula": "Cs2NpBr4Cl2", "space_group": "C2/m", "property": "magnetic ground state among collinear orders", "method": {"name": "r²SCAN+rVV10", "program": "dft", "known_error": "On compounds of Ce, Yb and the actinides in our tests, it told rightly whether a magnet has a net moment or is an antiferromagnet in 29 of 41, and gave moments to 30 of 43 that have no magnetic order."}, "notes": ["The moments are spins alone, and a site's is that within a sphere whose radius is about 0.4 of its atom's shortest bond.", "The values with spin–orbit coupling rest on a further run, with no atom moved and the spins started along c. All the others leave it out. A small change in an actinide's spin doesn't show that the coupling matters little.", "A partly filled 5f shell has several states in r²SCAN, and a calculation can end in one that is up to 0.1 eV per atom above the lowest, with another gap and another ranking of the magnetic orders.", "The moments on neptunium are the spins alone, without the orbital moment, which opposes the spin and is usually as large or larger. The real moments on neptunium, and their order, may be quite different, or they may vanish.", "r²SCAN puts the filled 5f levels of neptunium too high and the empty ones too low, so the real gap may be much wider than r²SCAN's, as it was by 1.5 to 2 eV in our tests of three dioxides.", "With spin–orbit coupling a gap in r²SCAN+rVV10 is usually too narrow, so it needn't be nearer the real one than the gap without."], "caution": "Some of these results are doubtful; see the notes after them.", "values": {"magnetic_order": "antiferromagnetic", "kind_of_order_is_decided_in_this_method": false, "net_moment_μB_per_formula_unit": 0.0, "site_moments_μB": {"Np": [2.88, -2.88]}, "with_spin_orbit": {"sizes_of_spin_moments_μB": {"Np": 2.73}}, "without_it_on_the_same_k_points": {"sizes_of_spin_moments_μB": {"Np": 2.88}}, "list_of_orders": [{"order": "the ground state's order (spins opposed in all of the Np–Np pairs at 6.20 Å and half at 7.60 Å)", "energy_meV_per_magnetic_atom": -1.0}, {"order": "spins opposed in none of the Np–Np pairs at 6.20 Å and half at 7.60 Å", "energy_meV_per_magnetic_atom": -0.9}, {"order": "spins opposed in none of the Np–Np pairs at 6.20 Å and all at 7.60 Å", "energy_meV_per_magnetic_atom": -0.6}, {"order": "spins opposed in all of the Np–Np pairs at 6.20 Å and all at 7.60 Å", "energy_meV_per_magnetic_atom": -0.3}, {"order": "parallel spins", "energy_meV_per_magnetic_atom": 0}]}, "structure": {"cell": {"a": 13.095, "b": 7.733, "c": 6.204, "beta": 91.66}, "sites": [["Cs", "4i", 0.3314, 0, 0.7387], ["Np", "2a", 0, 0, 0], ["Br", "8j", 0.0884, 0.2562, 0.7572], ["Cl", "4i", 0.164, 0, 0.2443]], "relaxed_in": "r²SCAN+rVV10", "starting_structure": "a calculated one from the Alexandria database"}, "ground_state": {"method": "r²SCAN+rVV10", "program": "dft", "energy_above_hull_meV_per_atom": 7}, "notes_on_the_results": {"notes": ["By their coarse meshes of k-points, the list's energies can be several meV off.", "The magnetic order is undecided, since the lowest states are too close to rank with confidence. One of them has a net moment of 3.0 μB per formula unit, and the values are for another. Spins are opposed in all of the Np–Np pairs at 6.20 Å and in half at 7.60 Å. The spins form alternating (1 1 −1) layers, 4.6 Å apart. With its spins parallel, the net moment is 3.00 μB per formula unit, which counts the spin outside the spheres too.", "This is the lowest state found from seven collinear starts. The list's distances and energies, per Np, are from rougher runs with fewer k-points, on the structure relaxed from parallel spins. With the full k-points, and relaxed only where that promised a gain, this state lies 0.4 meV per Np below parallel spins. Relaxing this order promised next to no gain, so its structure is the one to which the parallel start relaxed. The gap depends on the order: in r²SCAN+rVV10 and on the same k-points, another state, with a net moment of 3.0 μB per formula unit, has a gap that is 0.18 eV narrower. The list leaves out further states, from −0.3 up."]}}